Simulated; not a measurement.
{"formula": "MnNi2AgN", "space_group": "P4/mmm", "property": "magnetic ground state among collinear orders", "method": {"name": "r²SCAN", "program": "dft", "known_error": "On metals of V to Ni other than oxides and halides in our tests, it told rightly whether a magnet has a net moment or is an antiferromagnet in 82 of 96, made strong magnets' net moments 14% too large on average, and gave moments to 13 of 22 that have no magnetic order. Its competing phases and elements may have used any of our builds. Put on one zero, their energies agreed within 0.13 meV per atom in nine of ten, but about one magnetic run in fifty ended in another state."}, "notes": ["The moments are spins alone, and a site's is that within a sphere whose radius is about 0.4 of its atom's shortest bond.", "Plain r²SCAN's moments in the antiferromagnetic metals that we tested were about right where the measured ones are large, but 1 to 2 μB too high where those are about 2 μB or less. Plain r²SCAN also gives moments, small or large, to many metals that have no magnetic order."], "caution": "Some of these results are doubtful; see the notes after them.", "values": {"magnetic_order": "antiferromagnetic", "kind_of_order_is_decided_in_this_method": true, "net_moment_μB_per_formula_unit": 0.0, "site_moments_μB": {"Mn": [3.23, -3.23], "N": [0.1, -0.1]}, "list_of_orders": [{"order": "the ground state's order (spins opposed in all of the Mn–Mn pairs at 3.84 Å and none at 3.94 Å)", "energy_meV_per_magnetic_atom": -61}, {"order": "spins opposed in 3/4 of the Mn–Mn pairs at 3.84 Å and none at 3.94 Å", "energy_meV_per_magnetic_atom": -53}, {"order": "spins opposed in half of the Mn–Mn pairs at 3.84 Å and none at 3.94 Å", "energy_meV_per_magnetic_atom": -52}, {"order": "parallel spins", "energy_meV_per_magnetic_atom": 0}, {"order": "spins opposed in half of the Mn–Mn pairs at 3.84 Å and all at 3.94 Å", "energy_meV_per_magnetic_atom": 8.9}]}, "structure": {"cell": {"a": 3.849, "c": 3.894}, "sites": [["Mn", "1a", 0, 0, 0], ["Ni", "2e", 0, 0.5, 0.5], ["Ag", "1c", 0.5, 0.5, 0], ["N", "1b", 0, 0, 0.5]], "relaxed_in": "r²SCAN", "starting_structure": "a calculated one from the Alexandria database"}, "ground_state": {"method": "r²SCAN", "program": "dft", "energy_above_hull_meV_per_atom": 74}, "notes_on_the_results": {"notes": ["By their coarse meshes of k-points, the list's energies can be several meV off.", "Spins are opposed in all of the Mn–Mn pairs at 3.85 Å and in none at 3.89 Å. The spins form alternating (110) layers, 2.7 Å apart. The pairs that N bridges at over 140° are Mn–N–Mn at 3.89 Å (180°), all parallel.", "This is the lowest state found from seven collinear starts. The list's distances and energies, per Mn, are from rougher runs with fewer k-points, on the structure relaxed from parallel spins. With the two compared states relaxed and with the full k-points, this state lies 71 meV per Mn below parallel spins. The list leaves out further states, from +29 up."]}}